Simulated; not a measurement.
{"formula": "MgZnO2", "space_group": "P3m1", "property": "surface energy and band edges", "of": {"face": "(1 0 -1 0)", "terminations": ["MgO, with ZnO at 0.94 Å beneath it as cut", "ZnO, with MgO at 0.94 Å beneath it as cut"]}, "method": {"name": "r²SCAN on a slab, with HSE06 for the band edges that are marked so", "program": "dft", "known_error": "In our tests on ten faces, ionisation energies were on average 0.4 eV off in HSE06 and 0.8 in r²SCAN, and up to 1.1 and 1.7 too low (MgO), and seven faces' affinities 0.3 and 0.4 eV off on average, and up to 0.9 and 1.2; the surface energy is untested."}, "notes": ["The band edges are the crystal's own, and leave out the face's states in the gap, which either side may hold.", "The cut breaks 6.0 Mg–O (1.96 Å) and 6.0 Zn–O (1.98 Å) bonds per nm², for the two new faces together.", "The slab's two sides differ, so its energy and stress are their means, and any pair of numbers is in the order of the terminations.", "The slab is bare and stoichiometric. A learned potential (PET-OMat) chose its cut and starting positions, from which r²SCAN relaxed it, with its middle held. A reconstruction may have been missed.", "The remaining notes are on the crystal's structure and ground state.", "The gap of an oxide of Zn, Cd, In or tetravalent Sn in r²SCAN is often half the real one."], "values": {"mean_surface_energy_J_per_m2": 1.31, "ionisation_energy_eV": [5.2, 6.56], "electron_affinity_eV": [2.89, 4.25], "ionisation_energy_hse06_eV": [6.08, 7.34], "electron_affinity_hse06_eV": [2.54, 3.8], "filled_surface_states_above_valence_top_eV": 0.25, "mean_tensile_surface_stress_averaged_over_directions_N_per_m": -1.4, "outer_atoms_move_out_from_slab_middle_A": [{"Mg": -0.21, "O": -0.02}, {"Zn": -0.34, "O": -0.08}]}, "structure": {"cell": {"a": 3.261, "c": 5.128}, "sites": [["Mg", "1a", 0, 0, 0], ["Zn", "1b", "1/3", "2/3", 0.4939], ["O", "1a", 0, 0, 0.6131], ["O", "1b", "1/3", "2/3", 0.1078]], "relaxed_in": "r²SCAN", "starting_structure": "a calculated one from the Materials Project", "slab": {"atoms": 32, "thickness_A": 22.6, "surface_cell": {"a": 3.26, "b": 5.13, "gamma": 90.0}}}, "ground_state": {"method": "r²SCAN", "program": "dft", "energy_above_hull_meV_per_atom": 53, "magnetic_order": "none"}, "run_times": {"this_property": ["The learned potential PET-OMat, first guess at the structure, which DFT may not use (4 atoms): 10 s on 4 vCPUs (Intel Xeon).", "The learned potential PET-OMat, screening and relaxations of candidate slabs, 4 runs (at most 128 atoms): from 20 s (1 face) to 4.9 min (12 faces) on 16 vCPUs (AMD EPYC), summing to 6.4 min.", "r²SCAN single point, 6 runs (cell with vacuum): from 17 s (32 atoms, 28 k-points) to 2.1 min (36 atoms, 153 k-points) on 16 vCPUs (AMD EPYC), summing to 3.9 min.", "r²SCAN single point, 11 runs: from 5 s (4 atoms, 245 k-points) to 66 s (4 atoms, 4,131 k-points) on 4 vCPUs, summing to 3.9 min.", "r²SCAN relaxation in a fixed cell, 2 runs (cell with vacuum, 4 steps): 26 s (24 atoms, 20 k-points) and 37 s (28 atoms, 12 k-points) on 4 vCPUs.", "r²SCAN relaxation in a fixed cell, 2 runs (cell with vacuum, 4 steps): 17 s (32 atoms, 20 k-points) and 26 s (44 atoms, 12 k-points) on 16 vCPUs (AMD EPYC).", "r²SCAN single point with band energies, 2 runs (cell with vacuum): 39 s (32 atoms, 28 k-points, bands at 37 k-points) and 73 s (44 atoms, 16 k-points, bands at 38 k-points) on 16 vCPUs (AMD EPYC).", "r²SCAN single point with band energies, 2 runs (4 atoms, bands at 1 k-point): 5 s (240 k-points) and 6 s (196 k-points) on 4 vCPUs (AMD EPYC).", "HSE06 single point (4 atoms, 240 k-points): 5 s on 16 vCPUs (AMD EPYC).", "HSE06 single point, 2 runs (cell with vacuum): 81 s (24 atoms, 12 k-points) and 2.3 min (28 atoms, 9 k-points) on 16 vCPUs (AMD EPYC).", "Together these used 4.8 vCPU-hours.", "These runs were for 4 cuts of its faces together."]}}